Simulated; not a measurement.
{"fragment": "CCHC(O)CHCCHC", "formula": "C7H3O", "face": "Ru(0001)", "about": "Part of a network of reactions for the thermal atomic layer deposition of Ru on itself. The slab was cut from the crystal at rev-vdW-DF2's lattice (a = 2.711, c = 4.276 Å), and is 6.4 Å thick, with its lowest 50% of atoms held. In rev-vdW-DF2's tests of this slab with Cl, CO and an adatom, a finer k-mesh than the energies' moved an energy of adsorption by up to 0.01 eV (0.5%), a wider cell (where the site was the same) by 0.01 eV (0.6%), and more held layers by 0.07 eV (3.3%), where the percentages are of those energies' mean size.", "method": "Plane-wave PAW DFT. rev-vdW-DF2 made the structures and vibrations, from starts that learned potentials proposed, and r²SCAN+rVV10, optB88-vdW and RPBE are single points on those structures. optB88-vdW is close kin to rev-vdW-DF2, so their agreement shows little, and RPBE has no dispersion, so it binds large fragments too weakly. A star marks what is adsorbed. Each fragment is alone in its cell on a clean face, where a film that grows is crowded and rough. Energies are electronic, with no zero-point energy unless they say so. The slab is Ru64, with its lowest 32 atoms held, in a cell of 1.02 nm² by 22.5 Å, with a dipole correction. Its k-mesh is 2×2 shifted for structures and 3×3 shifted for energies, which are extrapolated from a Gaussian smearing of 0.2 eV. Each energy had a search for lower electronic states. rev-vdW-DF2's also tested for a magnet, and the other methods have spin only where it found one. Free molecules and solids were relaxed in rev-vdW-DF2 too, in cells and meshes of their own, and each method has one cutoff for them and the slab. Atoms count as bonded within 1.22 times the sum of their covalent radii plus 0.1 Å, and hollows of different stacking aren't told apart. Wavenumbers are with the slab held still, so by the reduced mass the stretch of a bond to one of its atoms is too low, by up to about half where that atom is much the lighter.", "search": "The learned potential PET-MAD relaxed 64 starts, which were made by docking it at random sites. It then tried 32 changes to the lowest. Another learned potential relaxed 96 more starts. DFT relaxed 2 of the proposed structures.", "known_errors": ["Against 9 binding energies of H, O and small molecules on Ru, Rh and Ir, derived from measurements, the mean absolute error was 0.33 eV (29% of the mean size) in rev-vdW-DF2, 0.49 (43%) in r²SCAN+rVV10, 0.33 (29%) in optB88-vdW and 0.29 (25%) in RPBE. In rev-vdW-DF2, all of them were too strong. RPBE's error is mostly that of NH₃ and two alkanes, which it binds too weakly or not at all. In rev-vdW-DF2, 7 differences between them of over 0.2 eV (0.61 on average) were 25% off, and 100% had the right sign. So rev-vdW-DF2 missed our pass mark (0.2 eV and 25%, with differences under 50% off and 85% right in sign). Trends between faces are barely tested. No measured case had a halogen, a precursor or a large ligand, or was on Mo or a compound.", "A random 75 early fragments were searched again, about three times as hard and from another seed. In rev-vdW-DF2 that found a state over 0.1 eV lower (3% of a mean formation energy) in 6 of them, by at most 0.8 eV. The larger ones among them had had about 50 to 65 starts on PET-MAD, where later ones have 112."], "first_starts_that_became_something_else_on_PET-MAD": {"[O][C]1[CH][C][C]2[CH][C]2[CH]1*": 1, "CHCC(O)CHCCHC*": 1, "cyclo[C(O)CHCCCHCCH]*": 1}, "formation_energy_eV": {"reaction": "7 CH4(g) + H2O(g) → CCHC(O)CHCCHC* + 13.5 H2(g)", "rev-vdW-DF2": 6.51, "r²SCAN+rVV10": 7.28, "optB88-vdW": 6.73, "RPBE": 9.4, "range": "2.89 eV, 39% of their mean size (0.77 eV without RPBE)", "signs": "agree"}, "in_rev-vdW-DF2": {"bonded": "C to 3 Ru (×3); C to 1 Ru (×4); O to 1 Ru", "bonds_to_the_slab_Å": {"C1–Ru(s)": [2.0, 2.04, 2.07], "C2–Ru(s)": [2.18], "C4–Ru(s)": [2.08, 2.28, 2.53], "C5–Ru(s)": [2.18], "C7–Ru(s)": [2.51], "O8–Ru(s)": [2.17], "C9–Ru(s)": [2.14], "C11–Ru(s)": [2.01, 2.02, 2.09]}, "own_bonds_Å": {"C1–C2": 1.45, "C2–C4": 1.45, "C4–C5": 1.46, "C5–C7": 1.47, "C7–O8": 1.32, "C7–C9": 1.48, "C9–C11": 1.43}, "bader_charge_e": -1.71, "bader_charges_e": {"C1": -0.5, "C2": -0.08, "C4": -0.23, "C5": -0.13, "C7": 0.65, "O8": -1.06, "C9": -0.11, "C11": -0.47}, "work_function_eV": {"clean": 5.3, "with_it": 4.97}, "d_band_centre_of_the_bonded_atoms_when_clean_eV": -1.46, "largest_move_of_a_slab_atom_Å": 0.17, "wavenumbers_cm-1": "150 222 260 278 338 411 421 459 461 474 494 506 522 534 576 623 688 760 779 824 864 1052 1097 1113 1119 1194 1215 1251 1263 1314 3005 3017 3053", "poses_and_their_eV_above_it_on_the_structures_mesh": [["C to 3 Ru (×3); C to 1 Ru (×4); O to 1 Ru", 0.0], ["C to 3 Ru (×2); C to 1 Ru (×3); C to 2 Ru", 0.18]], "structure_Å": "C1 0.00 0.00 1.27; C2 -0.22 1.17 2.10; H3 0.49 1.46 2.88; C4 -1.30 2.06 1.71; C5 -1.35 3.47 2.11; H6 -0.54 3.91 2.71; C7 -2.58 4.26 2.08; O8 -2.54 5.57 2.19; C9 -3.89 3.58 2.06; H10 -4.69 4.01 2.67; C11 -4.03 2.36 1.32; Ru(s) -1.37 -0.84 0.07; Ru(s) 0.11 1.62 -0.02; Ru(s) 1.48 -0.79 0.12; Ru(s) -2.59 1.53 0.17; Ru(s) -1.23 3.91 -0.01; Ru(s) -2.63 6.25 0.13; Ru(s) -4.01 3.94 -0.05; Ru(s) -5.39 1.53 0.11"}, "run_times": ["a search for a fragment's poses with the learned potential PET-MAD (75 atoms): 285 s on 16 vCPUs (AMD EPYC).", "relaxations with a learned potential, and not DFT (75 atoms): 18 s on one shared H100.", "rev-vdW-DF2 relaxation of a slab, 3 runs (64 to 75 atoms): 29 to 84 s each on 16 vCPUs (AMD EPYC).", "rev-vdW-DF2 single point on a slab, with a search for lower electronic states, 3 runs (64 to 75 atoms): 16 to 310 s each on 16 vCPUs (AMD EPYC).", "r²SCAN+rVV10 single point on a slab, with a search for lower electronic states, 2 runs (64 to 75 atoms): 130 to 131 s each on 16 vCPUs (AMD EPYC).", "optB88-vdW single point on a slab, with a search for lower electronic states, 2 runs (64 to 75 atoms): 32 to 69 s each on 16 vCPUs (AMD EPYC).", "RPBE single point on a slab, with a search for lower electronic states, 2 runs (64 to 75 atoms): 24 to 35 s each on 16 vCPUs (AMD EPYC).", "rev-vdW-DF2 force constants of an adsorbate by finite differences in the DFT code, 2 runs (75 atoms): 357 to 415 s each on 16 vCPUs (AMD EPYC)."]}